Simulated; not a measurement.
{"formula": "NaAgPo", "space_group": "P4/nmm", "property": "band gap", "method": {"name": "HSE06, without phonons or spin–orbit coupling, but for the values that name the coupling", "program": "dft", "known_error": "In our tests on 80 compounds of Cu or Ag, HSE06 missed the measured gap by 0.35 eV on average, and was usually too narrow."}, "notes": ["The change that spin–orbit coupling makes to the gap is from HSE06 made self-consistent with it.", "The remaining notes are on the crystal's structure and ground state.", "Rough estimates, from structures that learned potentials relaxed, put some other structures of this formula higher, and DFT didn't calculate them.", "Nearly all the compounds of Po from which the hull is built are copies of like elements' compounds, so a missing competing phase is likelier than usual."], "caution": "Some of these results are doubtful; see the notes after them.", "structure": {"origin_choice": 2, "cell": {"a": 4.596, "c": 7.579}, "sites": [["Na", "2c", 0.25, 0.25, 0.3176], ["Ag", "2a", 0.75, 0.25, 0], ["Po", "2c", 0.25, 0.25, 0.7476]], "relaxed_in": "r²SCAN+rVV10", "starting_structure": "a guess, made by putting other elements into another crystal's structure, with its cell estimated from like compounds, by learned potentials and a fit to DFT's volumes"}, "values": {"band_gap_eV": 0.27, "gap_type": "direct", "valence_top_at": "Γ", "conduction_bottom_at": "Γ", "least_direct_gap_eV": 0.27, "band_gap_with_spin_orbit_eV": 0.0}, "ground_state": {"method": "r²SCAN+rVV10", "program": "dft", "energy_above_hull_meV_per_atom": 0, "band_gap_eV": 0.07, "band_gap_with_spin_orbit_eV": 0.0, "magnetic_order": "none"}, "notes_on_the_results": {"notes": ["With the coupling, any gap is under 0.05 eV."]}, "run_times": {"this_property": ["HSE06 single point with band energies, 3 runs (6 atoms, 108 k-points): from 15 s (bands at 3 k-points) to 33 s (bands at 2 k-points) on 16 vCPUs, summing to 71 s.", "HSE06+SOC single point with band energies, 3 runs (6 atoms, 108 k-points): from 2.5 min (bands at 1 k-point) to 7.1 min (bands at 5 k-points) on 16 vCPUs, summing to 15 min.", "Together these used 4.2 vCPU-hours."]}}